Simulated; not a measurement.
{"formula": "Mn2Fe", "space_group": "I4/mmm", "property": "altermagnetism and spin splitting", "method": {"name": "r²SCAN", "program": "dft", "known_error": "Its classing of a given order agreed with a second analysis for all 137 antiferromagnets in our tests, so it is as sure as the calculated order and structure."}, "notes": ["These values belong to the calculated collinear order, which may well not be the real one, and another order would have others.", "In the calculated order, spins are opposed in all of the Mn–Mn pairs at 2.55 Å and in none of the Fe–Mn pairs at 2.57 Å. The real crystal's pattern can be another.", "The remaining notes are on the crystal's structure and ground state.", "r²SCAN puts the magnetic metals Cr, Fe and Co too low in energy beside many of their compounds, so one that has been made can seem unstable, most of all where that element is among its competing phases.", "r²SCAN can give a metal moments that are too large, or that the real one lacks, and can choose the wrong order.", "r²SCAN's large moments on Mn made several metals' volumes over 5% too large in our tests."], "caution": "The crystal's structure or ground state is in some doubt; see the notes after the results.", "structure": {"cell": {"a": 2.974, "c": 8.809}, "sites": [["Mn", "4e", 0, 0, 0.3323], ["Fe", "2a", 0, 0, 0]], "relaxed_in": "r²SCAN", "starting_structure": "a calculated one from the Alexandria database"}, "values": {"is_altermagnet": false, "largest_spin_moment_within_a_sphere_μB": 3.31}, "ground_state": {"method": "r²SCAN", "program": "dft", "energy_above_hull_meV_per_atom": 50, "magnetic_order": "antiferromagnetic"}, "notes_on_the_results": {"notes": ["It isn't an altermagnet, since a translation takes one spin's atoms to the other's, which makes the two spins' bands the same at every k-point. None of the orders that were searched is one.", "The remaining notes are on the crystal's structure and ground state.", "The crystal's relaxation moved far from the starting structure.", "The crystal's relaxation began in space group C2/m with 6 atoms in the primitive cell, and ended within 0.03 Å of the higher symmetry of space group I4/mmm."]}}